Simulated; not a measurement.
{"material": "TiNi₂Ga on β-Ga₂O₃(001)", "family": "contacts to zinc oxide and gallium oxide", "design": {"semiconductor": "beta-Ga2O3", "face": "(001)", "contact": "TiNi2Ga"}, "name": "TiNi₂Ga on β-Ga₂O₃(001)", "semiconductor": "beta-Ga2O3", "semiconductor_face": "(001)", "contact": "TiNi2Ga", "contact_structure": "relaxed from COD 1522461", "contact_space_group": "Fm-3m", "spin": "none, so any magnetic order is left out", "terminating_element": null, "segregated_element": null, "method": "Periodic cells of alternating semiconductor and contact, each with two interfaces and its own orientation of the contact, which takes the strain. The learned potential PET-MAD chose each cell's endings and arrangement. The DFT code then relaxed all but the semiconductor's middle in r²SCAN (PAW, 480 eV). A barrier joins r²SCAN's Fermi level to the bulk's HSE06 band edges through the electrostatic potential in that middle. It and the interface energy are means of the cell's two interfaces. The interface energy is against the bulk semiconductor and the strained contact, whose strain energy is the learned potential's, at the chemical potentials given, which are in the middle of any range that is left free, and against the pure element for any added atoms. That with no reservoir has each cell at the potentials that favour it least, of those that the two crystals allow. A relaxation has settled once its forces are under 0.12 eV/Å and the next step promises under 0.03 eV, or once they are under 0.35 eV/Å and two steps have gained under 0.03 eV.", "check_against_measurements": {"summary": "This method failed its comparison with measurements on such contacts. Against published electron barriers of 28 contacts on ZnO and β-Ga₂O₃, it was 0.57 eV off (root mean square), and 0.28 eV too low on average. The difference between two contacts was 0.75 eV off, which is worse than the 0.25 eV of predicting none, as it makes barriers vary with the metal far more than measured ones do. Compounds and interface energies are unchecked. That comparison came before the search was made to favour stoichiometric faces, and a rerun of most of its cases was still worse than predicting none. The calculated gaps of ZnO and β-Ga₂O₃ are only 2.50 and 4.19 eV, against a measured 3.35 (as quoted in Allen's thesis, University of Canterbury, 2008) and 4.88 (as quoted by Mock et al., Physical Review B 96, 245205, 2017), so hole barriers are probably too low. So these values are this method's, and aren't known to be a real contact's.", "properties": {}}, "notes": ["every interface is clean and at 0 K; the search lets the outer 3 to 4 Å of each crystal mix, which for a reactive metal can take up most or all of the contact, as that may be only 11 Å thick", "the search is short and can miss the lowest arrangement, and the barriers have no image lowering or band bending", "the k-mesh is shifted to leave out the zone's centre, so states at a band's very edge aren't sampled; a negative barrier means that the Fermi level lies in the band, and its size is rough", "in choosing the cells, any more or less O than a stoichiometric face has was priced at whichever end of the semiconductor's range of chemical potentials favours it least"], "caution": "Some of these results are doubtful; see the notes after them.", "electron_barrier_eV": 0.05, "hole_barrier_eV": 4.14, "hse06_band_gap_eV": 4.19, "interface_energy_J_per_m2": 0.78, "interface_energy_with_no_reservoir_J_per_m2": 1.49, "values_are": "means over the cells", "cells_without_a_result": 0, "barrier_standard_error_eV": 0.19, "barrier_standard_error_is": "from the 0.27 eV by which such a contact's cells usually scatter", "chemical_potentials_against_the_elements_eV": {"Ga": -0.75, "O": -2.98, "Ti": -0.75, "Ni": -0.37}, "cells": [{"contact_face": "(110)", "contact_strains_percent": [4.2, -0.9], "area_angstrom2": 74.5, "formula": "Ga84Ni39O96Ti23", "electron_barrier_eV": 0.21, "hole_barrier_eV": 3.97, "interface_energy_J_per_m2": 1.0, "k_mesh": [4, 2, 1], "largest_force_eV_per_angstrom": 0.073, "relaxation_settled": true, "thickest_mixed_layer_angstrom": 0.0, "contact_atoms": 82, "contact_atoms_over_3.6_angstrom_from_the_semiconductors": 59, "structure_from_the_learned_potential": {"lattice_angstrom": [[-6.077, 0.0, 0.0], [0.0, -12.256, 0.0], [1.61, -3.495, 37.011]], "species": ["Ni", "Ti", "Ti", "Ga", "Ti", "Ga", "Ni", "Ni", "Ni", "Ga", "Ni", "Ni", "Ga", "Ga", "Ni", "Ni", "Ni", "Ni", "Ga", "Ti", "Ti", "Ti", "Ti", "O", "O", "O", "O", "Ga", "Ga", "Ga", "Ga", "O", "O", "O", "O", "Ga", "Ga", "Ga", "Ga", "O", "O", "O", "O", "O", "O", "O", "O", "Ga", "Ga", "Ga", "Ga", "O", "O", "O", "O", "Ga", "Ga", "Ga", "Ga", "O", "O", "O", "O", "O", "O", "O", "O", "Ga", "Ga", "Ga", "Ga", "O", "O", "O", "O", "Ga", "Ga", "Ga", "Ga", "O", "O", "O", "O", "O", "O", "O", "O", "Ga", "Ga", "Ga", "Ga", "O", "O", "O", "O", "Ga", "Ga", "Ga", "Ga", "O", "O", "O", "O", "O", "O", "O", "O", "Ga", "Ga", "Ga", "Ga", "O", "O", "O", "O", "Ga", "Ga", "Ga", "Ga", "O", "O", "O", "O", "O", "O", "O", "O", "Ga", "Ga", "Ga", "Ga", "O", "O", "O", "O", "Ga", "Ga", "Ga", "Ga", "O", "O", "O", "O", "O", "O", "O", "O", "Ga", "Ga", "Ga", "Ga", "O", "O", "O", "O", "Ga", "Ga", "Ga", "Ga", "O", "O", "O", "O", "O", "O", "O", "O", "Ga", "Ga", "Ga", "Ga", "O", "O", "O", "O", "Ga", "Ga", "Ga", "Ga", "O", "O", "O", "O", "Ti", "Ti", "Ti", "Ti", "Ga", "Ni", "Ni", "Ni", "Ni", "Ga", "Ni", "Ni", "Ni", "Ga", "Ni", "Ni", "Ni", "Ti", "Ga", "Ga", "Ti", "Ti", "Ni", "Ni", "Ni", "Ni", "Ti", "Ti", "Ti", "Ga", "Ga", "Ga", "Ni", "Ni", "Ni", "Ni", "Ni", "Ni", "Ti", "Ti", "Ti", "Ga", "Ga", "Ga", "Ni", "Ni", "Ni", "Ni", "Ni", "Ni", "Ti", "Ti", "Ti", "Ga", "Ga", "Ga", "Ni", "Ni", "Ni"], "cartesian_positions_angstrom": [[-3.121, -8.774, -14.711], [-1.497, -2.643, -14.613], [-1.568, -6.725, -14.535], [-4.609, -2.656, -14.482], [-1.61, -10.853, -14.395], [-4.59, -6.781, -14.452], [-3.22, -4.652, -14.463], [-0.15, -8.827, -14.412], [-3.111, -0.638, -14.356], [-4.566, -10.783, -14.281], [-5.88, -4.739, -14.349], [-6.027, -0.507, -14.239], [-1.515, -4.631, -12.77], [-1.967, -8.838, -12.642], [-4.438, -8.77, -12.674], [-0.097, -2.626, -12.634], [-2.934, -2.622, -12.623], [-2.95, -6.567, -12.582], [-1.534, -0.666, -12.417], [-4.548, -0.844, -12.301], [-0.024, -7.096, -12.195], [-4.381, -4.553, -11.989], [-6.069, -10.487, -11.915], [-4.662, -11.931, -10.838], [-1.42, -11.915, -10.756], [-5.987, -5.879, -10.786], [-3.174, -5.78, -10.729], [-0.02, -2.709, -10.308], [-4.471, -8.797, -10.321], [-2.995, -2.7, -10.287], [-1.508, -8.842, -10.189], [-4.558, -3.81, -9.941], [-6.036, -9.932, -9.892], [-3.014, -9.838, -9.742], [-1.508, -3.729, -9.742], [-3.004, -11.716, -9.511], [-1.577, -5.588, -9.487], [-0.005, -11.822, -9.348], [-4.557, -5.664, -9.324], [-3.042, -1.364, -8.937], [-1.515, -7.495, -8.905], [-6.061, -1.442, -8.86], [-4.557, -7.566, -8.855], [-4.538, -11.632, -8.134], [-1.52, -11.637, -8.096], [-0.017, -5.507, -8.112], [-3.033, -5.514, -8.07], [-4.547, -1.294, -7.436], [-1.518, -1.293, -7.417], [-0.004, -7.418, -7.418], [-3.044, -7.423, -7.399], [-4.552, -3.204, -7.192], [-0.008, -9.331, -7.183], [-1.522, -3.175, -7.096], [-3.035, -9.311, -7.093], [-4.559, -10.29, -6.8], [-0.002, -4.155, -6.794], [-1.521, -10.293, -6.774], [-3.036, -4.153, -6.772], [-4.568, -7.057, -6.278], [-3.041, -0.94, -6.29], [-1.517, -7.069, -6.284], [0.011, -0.93, -6.285], [-4.561, -10.776, -5.048], [-3.041, -4.656, -5.033], [-1.517, -10.79, -5.033], [0.003, -4.647, -5.045], [-4.557, -7.505, -4.484], [-3.038, -1.377, -4.484], [-1.519, -7.505, -4.484], [0.0, -1.377, -4.484], [-4.557, -2.371, -4.196], [-3.038, -8.498, -4.196], [-1.519, -2.371, -4.196], [0.0, -8.498, -4.196], [-4.557, -4.28, -3.866], [-3.038, -10.408, -3.866], [-1.519, -4.28, -3.866], [0.0, -10.408, -3.866], [-4.557, -6.171, -3.178], [-3.038, -0.043, -3.178], [-1.519, -6.171, -3.178], [0.0, -0.043, -3.178], [-4.557, -10.242, -2.462], [-3.038, -4.115, -2.462], [-1.519, -10.242, -2.462], [0.0, -4.115, -2.462], [-4.557, -12.133, -1.775], [-3.038, -6.005, -1.775], [-1.519, -12.133, -1.775], [0.0, -6.005, -1.775], [-4.557, -1.787, -1.445], [-3.038, -7.915, -1.445], [-1.519, -1.787, -1.445], [0.0, -7.915, -1.445], [-4.557, -8.908, -1.156], [-3.038, -2.78, -1.156], [-1.519, -8.908, -1.156], [0.0, -2.78, -1.156], [-4.557, -5.652, -0.616], [-3.038, -11.78, -0.616], [-1.519, -5.652, -0.616], [0.0, -11.78, -0.616], [-4.557, -9.376, 0.616], [-3.038, -3.248, 0.616], [-1.519, -9.376, 0.616], [0.0, -3.248, 0.616], [-4.557, -6.119, 1.156], [-3.038, -12.247, 1.156], [-1.519, -6.119, 1.156], [0.0, -12.247, 1.156], [-4.557, -0.985, 1.445], [-3.038, -7.113, 1.445], [-1.519, -0.985, 1.445], [0.0, -7.113, 1.445], [-4.557, -2.894, 1.775], [-3.038, -9.022, 1.775], [-1.519, -2.894, 1.775], [0.0, -9.022, 1.775], [-4.557, -4.785, 2.462], [-3.038, -10.913, 2.462], [-1.519, -4.785, 2.462], [0.0, -10.913, 2.462], [-4.557, -8.857, 3.178], [-3.038, -2.729, 3.178], [-1.519, -8.857, 3.178], [0.0, -2.729, 3.178], [-4.557, -10.747, 3.866], [-3.038, -4.619, 3.866], [-1.519, -10.747, 3.866], [0.0, -4.619, 3.866], [-4.557, -0.401, 4.196], [-3.038, -6.529, 4.196], [-1.519, -0.401, 4.196], [0.0, -6.529, 4.196], [-4.557, -7.522, 4.484], [-3.038, -1.394, 4.484], [-1.519, -7.522, 4.484], [0.0, -1.394, 4.484], [-4.554, -4.246, 5.036], [-3.035, -10.375, 5.047], [-1.523, -4.254, 5.042], [-0.002, -10.363, 5.034], [-4.551, -7.962, 6.291], [-3.027, -1.833, 6.282], [-1.529, -7.962, 6.287], [-0.007, -1.829, 6.283], [-1.52, -4.758, 6.783], [-6.068, -10.863, 6.773], [-4.561, -4.737, 6.779], [-3.038, -10.864, 6.797], [-6.071, -5.726, 7.096], [-4.557, -11.849, 7.087], [-1.51, -11.81, 7.185], [-3.048, -5.696, 7.204], [-4.558, -1.483, 7.404], [-1.516, -1.462, 7.423], [-6.069, -7.608, 7.414], [-3.048, -7.607, 7.439], [-4.564, -3.381, 8.071], [-1.51, -3.402, 8.094], [-6.063, -9.518, 8.096], [-3.036, -9.522, 8.13], [-1.506, -7.468, 8.856], [-3.024, -1.335, 8.862], [-0.038, -1.383, 8.896], [-4.527, -7.529, 8.949], [-3.036, -3.236, 9.324], [-1.498, -9.355, 9.34], [-0.043, -3.299, 9.479], [-4.572, -9.428, 9.514], [-4.543, -11.299, 9.721], [-6.017, -5.171, 9.746], [-1.538, -11.259, 9.928], [-2.976, -5.075, 9.983], [-6.033, -0.056, 10.206], [-1.406, -6.228, 10.278], [-3.106, -0.108, 10.33], [-4.532, -6.181, 10.32], [-4.532, -2.954, 10.612], [-0.087, -9.247, 10.761], [-1.597, -3.094, 10.799], [-2.898, -9.213, 10.832], [-1.549, -10.607, 11.914], [-2.593, -4.412, 12.0], [-4.384, -2.2, 12.259], [-3.035, -8.16, 12.389], [-5.982, -8.191, 12.392], [-1.477, -2.101, 12.543], [-1.43, -6.352, 12.62], [-4.49, -6.297, 12.635], [-3.062, -0.141, 12.695], [-5.855, -0.13, 12.658], [-6.073, -4.227, 12.715], [-4.108, -4.122, 14.013], [-1.403, -8.337, 14.312], [-3.004, -10.33, 14.276], [-4.547, -8.233, 14.439], [-1.399, -0.097, 14.476], [-1.603, -4.206, 14.527], [-5.98, -10.318, 14.386], [-2.915, -2.079, 14.566], [-2.958, -6.264, 14.548], [-6.014, -2.307, 14.493], [-5.986, -6.04, 14.496], [-4.527, -0.19, 14.652], [-1.443, -2.14, 16.558], [-1.472, -6.147, 16.547], [-1.459, -10.259, 16.316], [-3.081, -4.14, 16.466], [-2.973, -8.271, 16.437], [-2.963, -0.061, 16.497], [-6.074, -0.067, 16.506], [-6.02, -4.161, 16.564], [-6.059, -8.23, 16.434], [-4.488, -10.284, 16.354], [-4.56, -2.065, 16.615], [-4.531, -6.258, 16.548], [-4.467, -4.138, 18.583], [-4.543, -8.226, 18.472], [-4.54, -0.038, 18.47], [-6.042, -6.17, 18.557], [-6.041, -10.261, 18.453], [-6.036, -2.124, 18.59], [-3.001, -2.088, 18.563], [-2.976, -6.199, 18.465], [-2.974, -10.271, 18.425], [-1.454, -0.078, 18.536], [-1.549, -4.13, 18.534], [-1.436, -8.217, 18.469], [-1.577, -6.176, 20.502], [-1.486, -10.305, 20.466], [-1.507, -2.105, 20.617], [-2.984, -8.258, 20.483], [-3.059, -0.056, 20.513], [-3.009, -4.103, 20.612], [-6.027, -4.132, 20.572], [-6.024, -8.212, 20.544], [-5.985, -0.066, 20.504], [-4.51, -2.118, 20.691], [-4.405, -6.205, 20.422], [-4.502, -10.249, 20.427]]}, "structure_relaxed_in_r2scan": {"lattice_angstrom": [[-6.077, 0.0, 0.0], [0.0, -12.256, 0.0], [1.597, -3.546, 36.946]], "species": ["Ni", "Ti", "Ti", "Ga", "Ti", "Ga", "Ni", "Ni", "Ni", "Ga", "Ni", "Ni", "Ga", "Ga", "Ni", "Ni", "Ni", "Ni", "Ga", "Ti", "Ti", "Ti", "Ti", "O", "O", "O", "O", "Ga", "Ga", "Ga", "Ga", "O", "O", "O", "O", "Ga", "Ga", "Ga", "Ga", "O", "O", "O", "O", "O", "O", "O", "O", "Ga", "Ga", "Ga", "Ga", "O", "O", "O", "O", "Ga", "Ga", "Ga", "Ga", "O", "O", "O", "O", "O", "O", "O", "O", "Ga", "Ga", "Ga", "Ga", "O", "O", "O", "O", "Ga", "Ga", "Ga", "Ga", "O", "O", "O", "O", "O", "O", "O", "O", "Ga", "Ga", "Ga", "Ga", "O", "O", "O", "O", "Ga", "Ga", "Ga", "Ga", "O", "O", "O", "O", "O", "O", "O", "O", "Ga", "Ga", "Ga", "Ga", "O", "O", "O", "O", "Ga", "Ga", "Ga", "Ga", "O", "O", "O", "O", "O", "O", "O", "O", "Ga", "Ga", "Ga", "Ga", "O", "O", "O", "O", "Ga", "Ga", "Ga", "Ga", "O", "O", "O", "O", "O", "O", "O", "O", "Ga", "Ga", "Ga", "Ga", "O", "O", "O", "O", "Ga", "Ga", "Ga", "Ga", "O", "O", "O", "O", "O", "O", "O", "O", "Ga", "Ga", "Ga", "Ga", "O", "O", "O", "O", "Ga", "Ga", "Ga", "Ga", "O", "O", "O", "O", "Ti", "Ti", "Ti", "Ti", "Ga", "Ni", "Ni", "Ni", "Ni", "Ga", "Ni", "Ni", "Ni", "Ga", "Ni", "Ni", "Ni", "Ti", "Ga", "Ga", "Ti", "Ti", "Ni", "Ni", "Ni", "Ni", "Ti", "Ti", "Ti", "Ga", "Ga", "Ga", "Ni", "Ni", "Ni", "Ni", "Ni", "Ni", "Ti", "Ti", "Ti", "Ga", "Ga", "Ga", "Ni", "Ni", "Ni", "Ni", "Ni", "Ni", "Ti", "Ti", "Ti", "Ga", "Ga", "Ga", "Ni", "Ni", "Ni"], "cartesian_positions_angstrom": [[-3.143, -8.814, -14.715], [-1.444, -2.658, -14.599], [-1.571, -6.736, -14.522], [-4.624, -2.657, -14.458], [-1.642, -10.827, -14.337], [-4.543, -6.814, -14.503], [-3.2, -4.656, -14.441], [-0.111, -8.806, -14.378], [-3.062, -0.677, -14.367], [-4.545, -10.806, -14.252], [-5.766, -4.805, -14.099], [-6.061, -0.497, -14.221], [-1.528, -4.612, -12.737], [-1.951, -8.763, -12.642], [-4.405, -8.758, -12.656], [-0.109, -2.595, -12.597], [-2.9, -2.605, -12.608], [-3.008, -6.527, -12.563], [-1.537, -0.638, -12.396], [-4.541, -0.852, -12.315], [0.067, -7.058, -12.219], [-4.334, -4.49, -11.978], [-6.011, -10.454, -11.927], [-4.664, -11.945, -10.806], [-1.446, -11.942, -10.7], [-6.032, -5.95, -10.696], [-3.187, -5.782, -10.684], [-0.015, -2.697, -10.3], [-4.449, -8.79, -10.316], [-3.0, -2.689, -10.278], [-1.493, -8.841, -10.197], [-4.567, -3.798, -9.89], [-6.024, -9.93, -9.875], [-3.005, -9.83, -9.699], [-1.509, -3.716, -9.714], [-3.018, -11.712, -9.532], [-1.579, -5.593, -9.51], [-0.008, -11.815, -9.362], [-4.573, -5.662, -9.327], [-3.044, -1.365, -8.888], [-1.524, -7.501, -8.861], [-6.067, -1.433, -8.816], [-4.553, -7.57, -8.817], [-4.545, -11.622, -8.108], [-1.516, -11.627, -8.07], [-0.011, -5.5, -8.072], [-3.036, -5.506, -8.051], [-4.548, -1.273, -7.438], [-1.52, -1.273, -7.426], [-0.008, -7.402, -7.422], [-3.041, -7.412, -7.414], [-4.55, -3.18, -7.125], [-0.01, -9.311, -7.126], [-1.523, -3.157, -7.044], [-3.037, -9.296, -7.036], [-4.56, -10.282, -6.803], [-0.002, -4.142, -6.793], [-1.524, -10.289, -6.777], [-3.034, -4.149, -6.778], [-4.566, -7.051, -6.258], [-3.04, -0.922, -6.268], [-1.518, -7.057, -6.263], [0.01, -0.916, -6.261], [-4.561, -10.758, -5.03], [-3.04, -4.639, -5.016], [-1.518, -10.77, -5.014], [0.002, -4.63, -5.025], [-4.557, -7.505, -4.484], [-3.038, -1.377, -4.484], [-1.519, -7.505, -4.484], [0.0, -1.377, -4.484], [-4.557, -2.371, -4.196], [-3.038, -8.498, -4.196], [-1.519, -2.371, -4.196], [0.0, -8.498, -4.196], [-4.557, -4.28, -3.866], [-3.038, -10.408, -3.866], [-1.519, -4.28, -3.866], [0.0, -10.408, -3.866], [-4.557, -6.171, -3.178], [-3.038, -0.043, -3.178], [-1.519, -6.171, -3.178], [0.0, -0.043, -3.178], [-4.557, -10.242, -2.462], [-3.038, -4.115, -2.462], [-1.519, -10.242, -2.462], [0.0, -4.115, -2.462], [-4.557, -12.133, -1.775], [-3.038, -6.005, -1.775], [-1.519, -12.133, -1.775], [0.0, -6.005, -1.775], [-4.557, -1.787, -1.445], [-3.038, -7.915, -1.445], [-1.519, -1.787, -1.445], [0.0, -7.915, -1.445], [-4.557, -8.908, -1.156], [-3.038, -2.78, -1.156], [-1.519, -8.908, -1.156], [0.0, -2.78, -1.156], [-4.557, -5.652, -0.616], [-3.038, -11.78, -0.616], [-1.519, -5.652, -0.616], [0.0, -11.78, -0.616], [-4.557, -9.376, 0.616], [-3.038, -3.248, 0.616], [-1.519, -9.376, 0.616], [0.0, -3.248, 0.616], [-4.557, -6.119, 1.156], [-3.038, -12.247, 1.156], [-1.519, -6.119, 1.156], [0.0, -12.247, 1.156], [-4.557, -0.985, 1.445], [-3.038, -7.113, 1.445], [-1.519, -0.985, 1.445], [0.0, -7.113, 1.445], [-4.557, -2.894, 1.775], [-3.038, -9.022, 1.775], [-1.519, -2.894, 1.775], [0.0, -9.022, 1.775], [-4.557, -4.785, 2.462], [-3.038, -10.913, 2.462], [-1.519, -4.785, 2.462], [0.0, -10.913, 2.462], [-4.557, -8.857, 3.178], [-3.038, -2.729, 3.178], [-1.519, -8.857, 3.178], [0.0, -2.729, 3.178], [-4.557, -10.747, 3.866], [-3.038, -4.619, 3.866], [-1.519, -10.747, 3.866], [0.0, -4.619, 3.866], [-4.557, -0.401, 4.196], [-3.038, -6.529, 4.196], [-1.519, -0.401, 4.196], [0.0, -6.529, 4.196], [-4.557, -7.522, 4.484], [-3.038, -1.394, 4.484], [-1.519, -7.522, 4.484], [0.0, -1.394, 4.484], [-4.555, -4.262, 5.015], [-3.036, -10.39, 5.027], [-1.521, -4.271, 5.025], [-0.001, -10.378, 5.013], [-4.548, -7.969, 6.27], [-3.025, -1.839, 6.262], [-1.523, -7.962, 6.27], [-0.004, -1.836, 6.263], [-1.515, -4.761, 6.788], [-6.066, -10.856, 6.776], [-4.558, -4.74, 6.779], [-3.038, -10.863, 6.801], [-6.068, -5.733, 7.055], [-4.557, -11.857, 7.029], [-1.508, -11.824, 7.116], [-3.044, -5.71, 7.146], [-4.557, -1.486, 7.415], [-1.512, -1.469, 7.428], [-6.061, -7.615, 7.432], [-3.044, -7.618, 7.446], [-4.554, -3.385, 8.044], [-1.505, -3.402, 8.07], [-6.07, -9.516, 8.073], [-3.026, -9.52, 8.104], [-1.5, -7.461, 8.836], [-3.023, -1.332, 8.821], [-0.028, -1.378, 8.85], [-4.526, -7.525, 8.893], [-3.03, -3.237, 9.322], [-1.494, -9.352, 9.354], [-0.032, -3.304, 9.482], [-4.559, -9.422, 9.54], [-4.554, -11.298, 9.675], [-6.011, -5.18, 9.736], [-1.56, -11.248, 9.883], [-2.972, -5.067, 9.953], [-6.06, -0.034, 10.196], [-1.416, -6.223, 10.3], [-3.132, -0.114, 10.335], [-4.51, -6.178, 10.321], [-4.518, -2.926, 10.563], [-0.066, -9.218, 10.722], [-1.584, -3.076, 10.75], [-2.9, -9.216, 10.805], [-1.606, -10.622, 11.91], [-2.54, -4.338, 12.027], [-4.43, -2.244, 12.256], [-3.064, -8.158, 12.402], [-5.988, -8.23, 12.417], [-1.432, -2.002, 12.436], [-1.443, -6.347, 12.628], [-4.503, -6.299, 12.613], [-3.166, -0.153, 12.672], [-5.813, -0.103, 12.616], [-6.125, -4.217, 12.765], [-4.108, -4.149, 13.976], [-1.446, -8.369, 14.281], [-3.053, -10.359, 14.252], [-4.556, -8.271, 14.436], [-1.441, -0.096, 14.37], [-1.603, -4.272, 14.587], [-5.983, -10.347, 14.356], [-2.916, -2.121, 14.496], [-2.98, -6.304, 14.536], [-6.07, -2.321, 14.478], [-5.983, -6.1, 14.509], [-4.551, -0.27, 14.622], [-1.508, -2.204, 16.513], [-1.481, -6.159, 16.534], [-1.497, -10.305, 16.257], [-3.112, -4.184, 16.483], [-2.963, -8.294, 16.413], [-2.957, -0.109, 16.456], [-6.117, -0.111, 16.442], [-6.023, -4.183, 16.547], [-6.092, -8.276, 16.405], [-4.476, -10.316, 16.36], [-4.546, -2.11, 16.562], [-4.542, -6.304, 16.51], [-4.529, -4.161, 18.562], [-4.539, -8.281, 18.409], [-4.569, -0.045, 18.384], [-6.063, -6.224, 18.506], [-6.063, -10.306, 18.392], [-6.033, -2.129, 18.549], [-3.037, -2.129, 18.537], [-2.984, -6.224, 18.455], [-2.978, -10.311, 18.391], [-1.46, -0.121, 18.491], [-1.525, -4.139, 18.541], [-1.477, -8.267, 18.491], [-1.534, -6.21, 20.494], [-1.499, -10.332, 20.397], [-1.537, -2.159, 20.55], [-3.034, -8.272, 20.489], [-3.091, -0.111, 20.439], [-3.029, -4.163, 20.582], [-6.045, -4.146, 20.549], [-6.025, -8.276, 20.505], [-5.991, -0.108, 20.466], [-4.52, -2.166, 20.699], [-4.484, -6.227, 20.35], [-4.517, -10.297, 20.371]]}}, {"contact_face": "(100)", "contact_strains_percent": [5.1, 4.2], "area_angstrom2": 74.5, "formula": "Ga88Ni40O104Ti25", "electron_barrier_eV": -0.11, "hole_barrier_eV": 4.3, "interface_energy_J_per_m2": 0.56, "rough_electron_barriers_at_the_semiconductors_upper_and_lower_faces_from_the_field_in_its_middle_eV": [-0.01, -0.21], "k_mesh": [4, 2, 1], "largest_force_eV_per_angstrom": 0.1, "relaxation_settled": true, "thickest_mixed_layer_angstrom": 0.0, "contact_atoms": 89, "contact_atoms_over_3.6_angstrom_from_the_semiconductors": 56, "structure_from_the_learned_potential": {"lattice_angstrom": [[-6.077, 0.0, 0.0], [0.0, -12.256, 0.0], [-1.062, 5.115, 39.738]], "species": ["Ga", "Ti", "Ga", "Ga", "Ti", "Ti", "Ga", "Ti", "Ni", "Ni", "Ni", "Ni", "Ni", "Ni", "Ni", "Ni", "Ga", "Ga", "Ga", "Ti", "Ti", "Ga", "Ti", "Ti", "Ti", "O", "O", "O", "O", "O", "O", "O", "O", "Ga", "Ga", "Ga", "O", "O", "O", "O", "Ga", "Ga", "Ga", "Ga", "Ga", "O", "O", "O", "O", "O", "O", "O", "O", "Ga", "Ga", "Ga", "Ga", "O", "O", "O", "O", "Ga", "Ga", "Ga", "Ga", "O", "O", "O", "O", "O", "O", "O", "O", "Ga", "Ga", "Ga", "Ga", "O", "O", "O", "O", "Ga", "Ga", "Ga", "Ga", "O", "O", "O", "O", "O", "O", "O", "O", "Ga", "Ga", "Ga", "Ga", "O", "O", "O", "O", "Ga", "Ga", "Ga", "Ga", "O", "O", "O", "O", "O", "O", "O", "O", "Ga", "Ga", "Ga", "Ga", "O", "O", "O", "O", "Ga", "Ga", "Ga", "Ga", "O", "O", "O", "O", "O", "O", "O", "O", "Ga", "Ga", "Ga", "Ga", "O", "O", "O", "O", "Ga", "Ga", "Ga", "Ga", "O", "O", "O", "O", "O", "O", "O", "O", "Ga", "Ga", "Ga", "Ga", "O", "O", "O", "O", "Ga", "Ga", "Ga", "Ga", "O", "O", "O", "O", "O", "O", "O", "O", "Ga", "Ga", "Ga", "Ga", "O", "O", "O", "O", "Ga", "Ga", "Ga", "Ga", "O", "O", "O", "O", "O", "O", "O", "O", "Ti", "Ti", "Ga", "Ga", "Ti", "Ti", "Ga", "Ga", "Ni", "Ni", "Ni", "Ni", "Ni", "Ni", "Ni", "Ni", "Ti", "Ti", "Ga", "Ga", "Ti", "Ti", "Ga", "Ga", "Ni", "Ni", "Ni", "Ni", "Ni", "Ni", "Ni", "Ni", "Ti", "Ti", "Ti", "Ti", "Ga", "Ga", "Ga", "Ga", "Ni", "Ni", "Ni", "Ni", "Ni", "Ni", "Ni", "Ni", "Ti", "Ti", "Ti", "Ti", "Ga", "Ga", "Ga", "Ga", "Ni", "Ni", "Ni", "Ni", "Ni", "Ni", "Ni", "Ni"], "cartesian_positions_angstrom": [[-1.137, -5.025, -16.094], [-4.27, -5.138, -16.098], [-1.191, -11.22, -15.96], [-4.117, -1.85, -15.937], [-4.354, -11.233, -15.827], [-1.273, -2.045, -15.881], [-4.112, -8.086, -15.814], [-1.258, -8.258, -15.731], [-5.567, -3.388, -14.937], [-5.864, -6.74, -14.684], [-2.868, -3.628, -14.704], [-5.914, -0.678, -14.516], [-5.497, -9.547, -14.473], [-2.596, -6.306, -14.502], [-2.88, -9.971, -14.407], [-2.645, -0.443, -14.394], [-0.898, -4.702, -13.587], [-4.52, -5.074, -13.46], [-0.981, -10.974, -13.389], [-3.226, -8.06, -13.059], [-4.493, -2.251, -13.078], [-4.372, -11.529, -12.952], [-1.455, -1.25, -12.345], [-0.163, -7.033, -12.259], [-2.701, -4.561, -11.927], [-1.658, -8.129, -11.83], [-4.693, -8.097, -11.784], [-5.981, -2.226, -11.785], [-2.934, -2.492, -11.732], [-4.52, -12.023, -10.941], [-1.538, -0.123, -10.83], [-2.983, -5.952, -10.675], [-0.02, -6.102, -10.627], [-1.563, -8.91, -10.133], [-4.609, -8.953, -10.122], [-6.049, -2.876, -10.061], [-0.065, -9.949, -10.06], [-3.062, -9.926, -10.061], [-1.537, -3.863, -10.004], [-4.523, -3.868, -9.906], [-3.047, -2.788, -9.86], [-6.041, -11.864, -9.696], [-3.071, -11.812, -9.667], [-4.538, -5.77, -9.492], [-1.507, -5.761, -9.392], [-6.052, -1.456, -8.89], [-4.546, -7.618, -8.832], [-3.065, -1.367, -8.805], [-1.533, -7.624, -8.806], [-1.513, -11.635, -8.249], [-4.576, -11.627, -8.229], [-6.07, -5.522, -8.104], [-3.035, -5.531, -8.094], [-1.516, -1.207, -7.417], [-4.568, -1.22, -7.403], [-3.038, -7.455, -7.375], [-6.072, -7.444, -7.374], [-1.528, -3.169, -7.245], [-4.551, -3.166, -7.196], [0.002, -9.356, -7.205], [-3.038, -9.368, -7.202], [-1.515, -10.352, -6.843], [-4.56, -10.344, -6.828], [-0.002, -4.146, -6.807], [-3.039, -4.163, -6.792], [-4.555, -7.068, -6.275], [-3.038, -0.888, -6.275], [-1.517, -7.065, -6.273], [-0.007, -0.897, -6.284], [-4.559, -10.78, -5.064], [-3.037, -4.64, -5.054], [-1.518, -10.775, -5.07], [-0.003, -4.629, -5.064], [-4.557, -7.505, -4.484], [-3.038, -1.377, -4.484], [-1.519, -7.505, -4.484], [0.0, -1.377, -4.484], [-4.557, -2.371, -4.196], [-3.038, -8.498, -4.196], [-1.519, -2.371, -4.196], [0.0, -8.498, -4.196], [-4.557, -4.28, -3.866], [-3.038, -10.408, -3.866], [-1.519, -4.28, -3.866], [0.0, -10.408, -3.866], [-4.557, -6.171, -3.178], [-3.038, -0.043, -3.178], [-1.519, -6.171, -3.178], [0.0, -0.043, -3.178], [-4.557, -10.242, -2.462], [-3.038, -4.115, -2.462], [-1.519, -10.242, -2.462], [0.0, -4.115, -2.462], [-4.557, -12.133, -1.775], [-3.038, -6.005, -1.775], [-1.519, -12.133, -1.775], [0.0, -6.005, -1.775], [-4.557, -1.787, -1.445], [-3.038, -7.915, -1.445], [-1.519, -1.787, -1.445], [0.0, -7.915, -1.445], [-4.557, -8.908, -1.156], [-3.038, -2.78, -1.156], [-1.519, -8.908, -1.156], [0.0, -2.78, -1.156], [-4.557, -5.652, -0.616], [-3.038, -11.78, -0.616], [-1.519, -5.652, -0.616], [0.0, -11.78, -0.616], [-4.557, -9.376, 0.616], [-3.038, -3.248, 0.616], [-1.519, -9.376, 0.616], [0.0, -3.248, 0.616], [-4.557, -6.119, 1.156], [-3.038, -12.247, 1.156], [-1.519, -6.119, 1.156], [0.0, -12.247, 1.156], [-4.557, -0.985, 1.445], [-3.038, -7.113, 1.445], [-1.519, -0.985, 1.445], [0.0, -7.113, 1.445], [-4.557, -2.894, 1.775], [-3.038, -9.022, 1.775], [-1.519, -2.894, 1.775], [0.0, -9.022, 1.775], [-4.557, -4.785, 2.462], [-3.038, -10.913, 2.462], [-1.519, -4.785, 2.462], [0.0, -10.913, 2.462], [-4.557, -8.857, 3.178], [-3.038, -2.729, 3.178], [-1.519, -8.857, 3.178], [0.0, -2.729, 3.178], [-4.557, -10.747, 3.866], [-3.038, -4.619, 3.866], [-1.519, -10.747, 3.866], [0.0, -4.619, 3.866], [-4.557, -0.401, 4.196], [-3.038, -6.529, 4.196], [-1.519, -0.401, 4.196], [0.0, -6.529, 4.196], [-4.557, -7.522, 4.484], [-3.038, -1.394, 4.484], [-1.519, -7.522, 4.484], [0.0, -1.394, 4.484], [-4.553, -4.259, 5.06], [-3.044, -10.389, 5.062], [-1.513, -4.261, 5.061], [-0.004, -10.387, 5.06], [-4.536, -7.995, 6.268], [-3.065, -1.87, 6.268], [-1.492, -7.999, 6.267], [-0.022, -1.867, 6.269], [-0.026, -10.843, 6.818], [-4.527, -4.714, 6.818], [-1.488, -4.708, 6.824], [-3.065, -10.835, 6.824], [-1.548, -11.848, 7.178], [-3.007, -5.72, 7.178], [-4.585, -11.842, 7.197], [-6.045, -5.714, 7.196], [-4.588, -1.522, 7.386], [-3.011, -7.657, 7.381], [-1.547, -1.529, 7.382], [-6.046, -7.65, 7.386], [-1.545, -3.369, 8.157], [-3.008, -9.497, 8.158], [-6.03, -9.511, 8.166], [-4.604, -3.382, 8.166], [-3.08, -1.352, 8.831], [-1.475, -7.48, 8.83], [-0.03, -1.326, 8.851], [-4.522, -7.453, 8.851], [-3.203, -3.164, 9.59], [-1.351, -9.293, 9.589], [-4.413, -9.28, 9.611], [-0.141, -3.152, 9.611], [-3.151, -5.054, 9.865], [-1.405, -11.183, 9.865], [-4.386, -11.188, 9.926], [-0.172, -5.06, 9.922], [-5.938, -12.138, 9.952], [-4.696, -6.009, 9.95], [-2.885, -12.208, 9.972], [-1.672, -6.08, 9.969], [-1.705, -2.9, 10.814], [-2.847, -9.029, 10.815], [-5.876, -9.047, 10.855], [-4.753, -2.918, 10.852], [-2.837, -0.608, 11.729], [-1.719, -6.738, 11.726], [-5.946, -0.246, 11.751], [-4.692, -6.371, 11.749], [-2.231, -2.621, 12.626], [-2.31, -8.754, 12.624], [-5.421, -9.288, 12.763], [-5.199, -3.157, 12.761], [-0.192, -6.203, 12.788], [-4.369, -0.072, 12.79], [-1.384, -12.153, 12.92], [-3.177, -6.03, 12.914], [-0.9, -4.296, 14.038], [-3.636, -10.432, 14.032], [-0.978, -10.356, 14.236], [-3.553, -4.22, 14.216], [-3.921, -7.826, 14.268], [-0.617, -1.693, 14.277], [-3.965, -1.704, 14.354], [-0.581, -7.84, 14.355], [-2.321, -12.26, 15.422], [-2.221, -6.13, 15.412], [-5.315, -12.143, 15.465], [-5.325, -6.013, 15.454], [-5.269, -9.292, 15.609], [-5.337, -3.167, 15.611], [-2.23, -2.898, 15.661], [-2.328, -9.036, 15.659], [-3.896, -1.462, 16.976], [-0.879, -10.714, 16.918], [-3.889, -7.526, 16.945], [-0.875, -4.587, 16.945], [-3.674, -4.633, 16.898], [-0.644, -1.468, 16.965], [-3.69, -10.762, 16.954], [-0.672, -7.618, 16.971], [-5.34, -6.029, 18.278], [-2.304, -3.008, 18.336], [-5.334, 0.091, 18.283], [-2.311, -9.104, 18.328], [-5.284, -3.081, 18.332], [-2.246, -0.038, 18.277], [-5.284, -9.178, 18.312], [-2.25, -6.134, 18.291], [-0.737, -1.59, 19.696], [-3.727, -10.73, 19.665], [-0.714, -7.628, 19.678], [-3.757, -4.629, 19.681], [-0.784, -4.505, 19.686], [-3.8, -1.476, 19.68], [-0.816, -10.62, 19.646], [-3.834, -7.507, 19.679], [-2.234, -6.08, 21.065], [-5.266, -3.034, 21.106], [-2.216, 0.024, 21.008], [-5.273, -9.143, 21.024], [-2.317, -3.111, 21.104], [-5.333, 0.003, 20.989], [-2.322, -9.097, 21.056], [-5.369, -6.064, 21.074], [-3.687, -1.52, 22.427], [-0.703, -10.575, 22.287], [-3.814, -7.517, 22.403], [-0.686, -4.471, 22.49], [-3.872, -4.666, 22.492], [-0.818, -1.666, 22.419], [-3.831, -10.713, 22.343], [-0.771, -7.694, 22.428]]}, "structure_relaxed_in_r2scan": {"lattice_angstrom": [[-6.077, 0.0, 0.0], [0.0, -12.256, 0.0], [-1.044, 5.145, 39.675]], "species": ["Ga", "Ti", "Ga", "Ga", "Ti", "Ti", "Ga", "Ti", "Ni", "Ni", "Ni", "Ni", "Ni", "Ni", "Ni", "Ni", "Ga", "Ga", "Ga", "Ti", "Ti", "Ga", "Ti", "Ti", "Ti", "O", "O", "O", "O", "O", "O", "O", "O", "Ga", "Ga", "Ga", "O", "O", "O", "O", "Ga", "Ga", "Ga", "Ga", "Ga", "O", "O", "O", "O", "O", "O", "O", "O", "Ga", "Ga", "Ga", "Ga", "O", "O", "O", "O", "Ga", "Ga", "Ga", "Ga", "O", "O", "O", "O", "O", "O", "O", "O", "Ga", "Ga", "Ga", "Ga", "O", "O", "O", "O", "Ga", "Ga", "Ga", "Ga", "O", "O", "O", "O", "O", "O", "O", "O", "Ga", "Ga", "Ga", "Ga", "O", "O", "O", "O", "Ga", "Ga", "Ga", "Ga", "O", "O", "O", "O", "O", "O", "O", "O", "Ga", "Ga", "Ga", "Ga", "O", "O", "O", "O", "Ga", "Ga", "Ga", "Ga", "O", "O", "O", "O", "O", "O", "O", "O", "Ga", "Ga", "Ga", "Ga", "O", "O", "O", "O", "Ga", "Ga", "Ga", "Ga", "O", "O", "O", "O", "O", "O", "O", "O", "Ga", "Ga", "Ga", "Ga", "O", "O", "O", "O", "Ga", "Ga", "Ga", "Ga", "O", "O", "O", "O", "O", "O", "O", "O", "Ga", "Ga", "Ga", "Ga", "O", "O", "O", "O", "Ga", "Ga", "Ga", "Ga", "O", "O", "O", "O", "O", "O", "O", "O", "Ti", "Ti", "Ga", "Ga", "Ti", "Ti", "Ga", "Ga", "Ni", "Ni", "Ni", "Ni", "Ni", "Ni", "Ni", "Ni", "Ti", "Ti", "Ga", "Ga", "Ti", "Ti", "Ga", "Ga", "Ni", "Ni", "Ni", "Ni", "Ni", "Ni", "Ni", "Ni", "Ti", "Ti", "Ti", "Ti", "Ga", "Ga", "Ga", "Ga", "Ni", "Ni", "Ni", "Ni", "Ni", "Ni", "Ni", "Ni", "Ti", "Ti", "Ti", "Ti", "Ga", "Ga", "Ga", "Ga", "Ni", "Ni", "Ni", "Ni", "Ni", "Ni", "Ni", "Ni"], "cartesian_positions_angstrom": [[-1.096, -5.041, -16.098], [-4.318, -5.187, -16.088], [-1.221, -11.308, -16.008], [-4.112, -1.875, -15.938], [-4.453, -11.205, -15.806], [-1.329, -2.078, -15.906], [-4.111, -8.116, -15.83], [-1.247, -8.355, -15.674], [-5.56, -3.38, -14.903], [-5.843, -6.819, -14.623], [-2.87, -3.654, -14.712], [-5.954, -0.754, -14.555], [-5.262, -9.415, -14.157], [-2.574, -6.303, -14.547], [-2.846, -9.988, -14.457], [-2.688, -0.434, -14.422], [-0.888, -4.77, -13.608], [-4.49, -5.095, -13.454], [-0.921, -10.957, -13.503], [-3.243, -8.028, -13.108], [-4.488, -2.199, -13.088], [-4.4, -11.534, -13.012], [-1.399, -1.188, -12.45], [-0.171, -7.079, -12.273], [-2.666, -4.502, -11.944], [-1.698, -8.115, -11.814], [-4.686, -8.082, -11.741], [-5.931, -2.182, -11.768], [-2.918, -2.497, -11.747], [-4.515, -12.036, -10.887], [-1.524, -0.134, -10.766], [-2.979, -5.887, -10.649], [-0.019, -6.092, -10.595], [-1.564, -8.898, -10.142], [-4.602, -8.945, -10.114], [-6.05, -2.833, -10.073], [-0.064, -9.927, -9.986], [-3.058, -9.912, -9.978], [-1.532, -3.82, -9.961], [-4.533, -3.822, -9.825], [-3.051, -2.749, -9.895], [-6.044, -11.862, -9.727], [-3.042, -11.817, -9.694], [-4.542, -5.75, -9.536], [-1.497, -5.739, -9.414], [-6.054, -1.451, -8.834], [-4.544, -7.603, -8.801], [-3.065, -1.375, -8.768], [-1.535, -7.613, -8.785], [-1.521, -11.628, -8.192], [-4.579, -11.624, -8.182], [-6.08, -5.514, -8.072], [-3.031, -5.522, -8.066], [-1.515, -1.193, -7.422], [-4.572, -1.202, -7.41], [-3.04, -7.427, -7.389], [-6.071, -7.419, -7.389], [-1.529, -3.155, -7.164], [-4.554, -3.15, -7.103], [0.002, -9.328, -7.125], [-3.042, -9.337, -7.12], [-1.518, -10.334, -6.84], [-4.561, -10.335, -6.829], [-0.003, -4.142, -6.802], [-3.042, -4.159, -6.791], [-4.557, -7.05, -6.251], [-3.039, -0.879, -6.25], [-1.517, -7.056, -6.252], [-0.008, -0.885, -6.255], [-4.559, -10.76, -5.037], [-3.036, -4.625, -5.026], [-1.518, -10.754, -5.042], [-0.003, -4.616, -5.034], [-4.557, -7.505, -4.484], [-3.038, -1.377, -4.484], [-1.519, -7.505, -4.484], [0.0, -1.377, -4.484], [-4.557, -2.371, -4.196], [-3.038, -8.498, -4.196], [-1.519, -2.371, -4.196], [0.0, -8.498, -4.196], [-4.557, -4.28, -3.866], [-3.038, -10.408, -3.866], [-1.519, -4.28, -3.866], [0.0, -10.408, -3.866], [-4.557, -6.171, -3.178], [-3.038, -0.043, -3.178], [-1.519, -6.171, -3.178], [0.0, -0.043, -3.178], [-4.557, -10.242, -2.462], [-3.038, -4.115, -2.462], [-1.519, -10.242, -2.462], [0.0, -4.115, -2.462], [-4.557, -12.133, -1.775], [-3.038, -6.005, -1.775], [-1.519, -12.133, -1.775], [0.0, -6.005, -1.775], [-4.557, -1.787, -1.445], [-3.038, -7.915, -1.445], [-1.519, -1.787, -1.445], [0.0, -7.915, -1.445], [-4.557, -8.908, -1.156], [-3.038, -2.78, -1.156], [-1.519, -8.908, -1.156], [0.0, -2.78, -1.156], [-4.557, -5.652, -0.616], [-3.038, -11.78, -0.616], [-1.519, -5.652, -0.616], [0.0, -11.78, -0.616], [-4.557, -9.376, 0.616], [-3.038, -3.248, 0.616], [-1.519, -9.376, 0.616], [0.0, -3.248, 0.616], [-4.557, -6.119, 1.156], [-3.038, -12.247, 1.156], [-1.519, -6.119, 1.156], [0.0, -12.247, 1.156], [-4.557, -0.985, 1.445], [-3.038, -7.113, 1.445], [-1.519, -0.985, 1.445], [0.0, -7.113, 1.445], [-4.557, -2.894, 1.775], [-3.038, -9.022, 1.775], [-1.519, -2.894, 1.775], [0.0, -9.022, 1.775], [-4.557, -4.785, 2.462], [-3.038, -10.913, 2.462], [-1.519, -4.785, 2.462], [0.0, -10.913, 2.462], [-4.557, -8.857, 3.178], [-3.038, -2.729, 3.178], [-1.519, -8.857, 3.178], [0.0, -2.729, 3.178], [-4.557, -10.747, 3.866], [-3.038, -4.619, 3.866], [-1.519, -10.747, 3.866], [0.0, -4.619, 3.866], [-4.557, -0.401, 4.196], [-3.038, -6.529, 4.196], [-1.519, -0.401, 4.196], [0.0, -6.529, 4.196], [-4.557, -7.522, 4.484], [-3.038, -1.394, 4.484], [-1.519, -7.522, 4.484], [0.0, -1.394, 4.484], [-4.551, -4.274, 5.035], [-3.046, -10.404, 5.037], [-1.512, -4.277, 5.037], [-0.006, -10.403, 5.036], [-4.532, -7.998, 6.249], [-3.068, -1.875, 6.246], [-1.49, -8.003, 6.247], [-0.024, -1.869, 6.25], [-0.043, -10.847, 6.821], [-4.514, -4.719, 6.82], [-1.475, -4.716, 6.827], [-3.082, -10.843, 6.827], [-1.562, -11.864, 7.106], [-2.995, -5.736, 7.108], [-4.6, -11.861, 7.12], [-6.033, -5.734, 7.117], [-4.592, -1.539, 7.4], [-3.005, -7.67, 7.394], [-1.552, -1.542, 7.393], [-6.041, -7.668, 7.399], [-1.529, -3.368, 8.118], [-3.028, -9.497, 8.12], [-6.053, -9.509, 8.127], [-4.58, -3.381, 8.127], [-3.083, -1.352, 8.808], [-1.471, -7.48, 8.809], [-0.037, -1.329, 8.835], [-4.518, -7.459, 8.833], [-3.252, -3.166, 9.627], [-1.3, -9.293, 9.629], [-4.343, -9.28, 9.657], [-0.208, -3.151, 9.652], [-3.159, -5.068, 9.798], [-1.396, -11.195, 9.795], [-4.378, -11.199, 9.84], [-0.178, -5.069, 9.828], [-5.931, -12.143, 9.968], [-4.704, -6.013, 9.959], [-2.879, -12.212, 9.978], [-1.674, -6.083, 9.981], [-1.756, -2.913, 10.8], [-2.794, -9.038, 10.802], [-5.837, -9.07, 10.835], [-4.792, -2.936, 10.83], [-2.833, -0.615, 11.713], [-1.719, -6.742, 11.717], [-5.936, -0.208, 11.755], [-4.711, -6.346, 11.742], [-2.242, -2.595, 12.686], [-2.3, -8.721, 12.688], [-5.414, -9.283, 12.798], [-5.196, -3.15, 12.792], [-0.209, -6.202, 12.828], [-4.344, -0.066, 12.814], [-1.385, -12.168, 12.933], [-3.185, -6.052, 12.912], [-0.915, -4.313, 14.063], [-3.597, -10.444, 14.03], [-0.98, -10.392, 14.27], [-3.531, -4.257, 14.226], [-3.978, -7.801, 14.284], [-0.56, -1.69, 14.283], [-3.976, -1.712, 14.34], [-0.558, -7.87, 14.352], [-2.312, -12.315, 15.429], [-2.202, -6.194, 15.415], [-5.344, -12.144, 15.465], [-5.338, -6.012, 15.457], [-5.226, -9.351, 15.601], [-5.327, -3.21, 15.598], [-2.238, -2.864, 15.621], [-2.351, -9.006, 15.628], [-3.922, -1.47, 16.935], [-0.916, -10.658, 16.918], [-3.927, -7.51, 16.923], [-0.919, -4.546, 16.882], [-3.658, -4.656, 16.868], [-0.623, -1.512, 16.938], [-3.658, -10.8, 16.908], [-0.642, -7.719, 16.94], [-5.388, -6.002, 18.237], [-2.334, -3.0, 18.293], [-5.363, 0.109, 18.249], [-2.36, -9.078, 18.294], [-5.263, -3.095, 18.299], [-2.221, -0.062, 18.24], [-5.254, -9.215, 18.291], [-2.22, -6.159, 18.239], [-0.717, -1.62, 19.645], [-3.702, -10.791, 19.628], [-0.693, -7.682, 19.635], [-3.737, -4.646, 19.617], [-0.802, -4.465, 19.618], [-3.813, -1.436, 19.644], [-0.84, -10.57, 19.606], [-3.868, -7.457, 19.631], [-2.213, -6.088, 20.987], [-5.244, -3.052, 21.058], [-2.168, -0.012, 20.963], [-5.218, -9.162, 20.985], [-2.353, -3.113, 21.062], [-5.36, -0.003, 20.953], [-2.36, -9.071, 21.012], [-5.406, -6.037, 21.016], [-3.635, -1.505, 22.415], [-0.726, -10.54, 22.241], [-3.884, -7.445, 22.356], [-0.728, -4.473, 22.408], [-3.878, -4.693, 22.464], [-0.822, -1.739, 22.398], [-3.808, -10.789, 22.287], [-0.726, -7.731, 22.355]]}}], "notes_on_the_results": {"notes": ["at electron barriers under 0.31 eV the Fermi level is inside r²SCAN's own conduction band, whose electrons may hold the barrier up", "the search could add or remove atoms at the chemical potentials given, as if from a reservoir, and the interface energy includes what that gained; had the two crystals been their only source, with pure elements left over, the same cells would give 1.49 J/m², or less if those elements reacted in turn", "the valence edge is the highest level on the k-mesh, without spin–orbit coupling, so the gap and the hole barrier may be a little over this method's converged values"]}, "run_times": ["structure search with the learned potential PET-MAD, 2 runs (242 to 257 atoms): 930 to 1,238 s each on 16 vCPUs (AMD EPYC).", "r²SCAN relaxation, 2 runs (242 to 257 atoms): 559 to 829 s each on 16 vCPUs (Intel Xeon).", "r²SCAN single point (242 atoms): 1,958 s on 16 vCPUs (Intel Xeon).", "r²SCAN single point (257 atoms): 256 s on 60 vCPUs (Intel Xeon)."]}